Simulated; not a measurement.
{"formula": "Ba3AlBi3", "space_group": "Cmce", "property": "Bader charges", "method": {"name": "r²SCAN+rVV10, with Bader's analysis of the density", "program": "our DFT code", "known_error": "In our tests on over 100 crystals, our DFT code's and VASP's mean charges of an element differed by 0.01 e in the median, and by about 0.3 e at most, in perchlorates, where our DFT code's match a calculation with all the electrons."}, "notes": ["A Bader charge is not an oxidation state: in a salt it's usually smaller, and in an alloy it also counts how the atoms share the space.", "Our own script averages the atoms' charges, and gives any maximum of the density on a bond between two like atoms of a non-metal or metalloid to those atoms.", "The values leave out spin–orbit coupling.", "The remaining notes are on the crystal's structure and ground state.", "The ground state's band edges weren't searched for again with spin–orbit coupling, so its gap with that may be too wide. The ground state's two gaps alone don't show whether spin–orbit coupling has inverted the bands.", "Without spin–orbit coupling, the gap in r²SCAN+rVV10 of a compound of Pb, Bi or Po can be far wider than the real one, as it is in PbTe and Bi₂Te₃.", "With spin–orbit coupling a gap in r²SCAN+rVV10 is usually too narrow, unless the bands are inverted, so it needn't be nearer the real one than the gap without."], "values": {"mean_charges_e": {"Ba": 1.29, "Al": 1.22, "Bi": -1.7}, "mean_basin_volumes_Å3": {"Ba": 31.9, "Al": 13.4, "Bi": 57.7}}, "structure": {"cell": {"a": 21.522, "b": 7.311, "c": 14.352}, "sites": [["Ba", "8f", 0, 0.189, 0.1459], ["Ba", "16g", 0.174, 0.1971, 0.8715], ["Al", "8d", 0.4145, 0, 0], ["Bi", "8f", 0, 0.2072, 0.3957], ["Bi", "16g", 0.1599, 0.2037, 0.6214]], "relaxed_in": "r²SCAN+rVV10", "starting_structure": "a calculated one from the Alexandria database"}, "ground_state": {"method": "r²SCAN+rVV10", "program": "our DFT code", "energy_above_hull_meV_per_atom": 0, "magnetic_order": "none"}, "run_times": {"this_property": ["Our DFT code, r²SCAN+rVV10 single point with Bader charges (28 atoms, 45 k-points): 39 s on 16 vCPUs (AMD EPYC)."]}}